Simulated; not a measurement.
{"formula": "InSnMoO6", "space_group": "P4_2nm", "property": "band gap and magnetic moments under pressure", "method": {"name": "r²SCAN+U (U = 2.7 eV on Mo), from cells of slightly less and more volume with the shape and atoms relaxed, at 0 K", "program": "dft", "known_error": "In our tests of r²SCAN on nine mostly stiff crystals without moments, the gap's dE/d ln V was on average 1.0 eV from the measured one and its dE/dP 7 meV per GPa, though a soft crystal's error per GPa can be many times that, and those tests say nothing of a magnet's slopes."}, "notes": ["The slopes leave out spin–orbit coupling, which can change them.", "The remaining notes are on the crystal's structure and ground state.", "The gap in r²SCAN+U may be too narrow, but a U on Mo or W can also open a gap in a crystal that is really a metal.", "r²SCAN+U can choose the wrong magnetic order, or give one to a crystal that really has none.", "A U can give moments to a compound with one d electron that really has none, as it does the metal SrVO₃, and VO₂, whose ions really pair."], "caution": "Some of these results are doubtful; see the notes after them.", "values": {"gap_slope_with_pressure_meV_per_GPa": 2.2, "gap_slope_with_log_volume_eV": -0.46, "least_direct_gap_slope_with_log_volume_eV": -0.42, "log_moment_slope_with_log_volume": 0.53, "hydrostatic_bulk_modulus_GPa": 210}, "structure": {"cell": {"a": 4.729, "c": 9.691}, "sites": [["In", "2a", 0, 0, 0], ["Sn", "2a", 0, 0, 0.3337], ["Mo", "2a", 0, 0, 0.666], ["O", "4c", 0.1852, 0.1852, 0.5061], ["O", "4c", 0.1961, 0.1961, 0.8237], ["O", "4c", 0.2116, 0.2116, 0.1742]], "relaxed_in": "r²SCAN+U (U = 2.7 eV on Mo)", "starting_structure": "a calculated one from the Alexandria database"}, "ground_state": {"method": "r²SCAN+U", "program": "dft", "energy_above_hull_meV_per_atom": 18, "band_gap_eV": 1.94, "band_gap_with_spin_orbit_eV": 1.94, "magnetic_order": "antiferromagnetic"}, "notes_on_the_results": {"notes": ["With 2% less and more volume (steps of 0.02 in ln V), and the shape and atoms relaxed, in the same magnetic order, the pressure changes by +4.41 and −4.01 GPa, which is a bulk modulus of 210 GPa. Each 1% of volume changes a by 0.39% and c by 0.21%.", "The r²SCAN+U gap changes by +9 meV when squeezed and by −10 meV when stretched, so dE/d ln V is −0.46 eV and dE/dP is 2.2 meV per GPa.", "The least direct gap changes by +8 meV when squeezed and by −9 meV when stretched, so its dE/d ln V is −0.42 eV and its dE/dP is 2.0 meV per GPa.", "The integral of the spin density's size, which is 0.13 μB per atom, changes by −1.03% when squeezed and by +1.09% when stretched, so d ln m/d ln V is 0.53.", "A slope of under 1 eV in the volume is within the method's error, so even its sign is unsure."]}, "run_times": {"this_property": ["r²SCAN+U relaxation in a fixed cell, 5 runs (18 atoms, 192 k-points, spin-polarised): from 38 s (2 steps) to 75 s (5 steps) on 16 vCPUs (AMD EPYC), summing to 4.7 min.", "r²SCAN+U single point with band energies, 3 runs (18 atoms, 192 k-points, spin-polarised): from 24 s (bands at 36 k-points) to 40 s (bands at 48 k-points) on 16 vCPUs (AMD EPYC), summing to 95 s.", "Together these used 1.7 vCPU-hours."]}}